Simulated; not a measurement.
{"formula": "Pu2O3", "space_group": "P-3m1", "property": "electric field gradients and quadrupole couplings", "method": {"name": "r²SCAN+U (U = 1 eV on Pu)", "program": "dft", "known_error": "In our tests on 74 crystals, none a known magnet or with a U, 83 quadrupole couplings lay typically 10% from the measured ones, but small ones can be far off, and in four salts with nearly degenerate d orbitals Fe's Mössbauer splittings were mostly 1.6 to 3 times too large."}, "notes": ["The gradients are for atoms at rest. Vzz is the tensor's principal value of largest size. A coupling is the size of eQVzz/h, for the isotope's tabulated quadrupole moment Q (Stone, IAEA, INDC(NDS)-0833, 2021). A site's number counts its element's sites in the structure's order.", "Spin–orbit coupling is left out, which can move the gradients at and beside Pu. In our tests it moved some heavy elements' by next to nothing, and Bi's in Bi₂Se₃ by over half.", "The gradients are those of the magnetic state, whose order, uneven filling of the orbitals or slight distortion can give a site a gradient or an asymmetry that the structure's symmetry forbids. Where it makes a site's atoms differ, the largest is given. An NQR line leaves out the hyperfine field of that order, which would split it.", "The remaining notes are on the crystal's structure and ground state.", "A real form can lie above another if it is made at high pressure or temperature. DFT can also misrank two forms, as r²SCAN puts rutile above anatase, and hcp Co above bcc.", "With spin–orbit coupling a gap in r²SCAN+U is usually too narrow, so it needn't be nearer the real one than the gap without.", "r²SCAN+U can choose the wrong magnetic order, or give one to a crystal that really has none."], "caution": "The crystal's structure or ground state is in some doubt; see the notes after the results.", "values": {"sites": {"Pu": {"Vzz_1e21_V_per_m2": null}, "O1": {"Vzz_1e21_V_per_m2": -0.15, "asymmetry": 0.22, "Vzz_axis": "at 47° to its shortest bond (to Pu)", "isotope": "17O", "quadrupole_coupling_size_MHz": 0.093, "highest_NQR_line_MHz": 0.028}, "O2": {"Vzz_1e21_V_per_m2": 0.48, "asymmetry": 0.53, "Vzz_axis": "at 88° to its shortest bond (to Pu)", "isotope": "17O", "quadrupole_coupling_size_MHz": 0.298, "highest_NQR_line_MHz": 0.085}}}, "structure": {"cell": {"a": 3.84, "c": 5.921}, "sites": [["Pu", "2d", "1/3", "2/3", 0.2419], ["O", "1a", 0, 0, 0], ["O", "2d", "1/3", "2/3", 0.6452]], "relaxed_in": "r²SCAN+U (U = 1 eV on Pu)", "starting_structure": "a measured one from the Crystallography Open Database"}, "ground_state": {"method": "r²SCAN+U", "program": "dft", "energy_above_hull_meV_per_atom": 45, "magnetic_order": "antiferromagnetic"}, "notes_on_the_results": {"notes": ["In 10²¹ V/m², Vzz comes out as +29.3 (asymmetry 0.24) at Pu. That isn't given as a value, since the f shell may be partly filled, and this calculation can't be relied on for which of its orbitals are filled.", "By Löwdin's projections, O1's p orbital along the axis of Vzz holds 1.63 electrons, and the two across it 1.63 each on average; O2's p orbital along the axis of Vzz holds 1.61 electrons, and the two across it 1.62 each on average. These counts move charge from anions to cations, so they compare only between sites with like neighbours, and to about 0.03 electron. In our tests an imbalance of under 0.2 electron followed the gradient poorly.", "The remaining notes are on the crystal's structure and ground state.", "The crystal lies 45 meV per atom above another structure of this formula, one from the Materials Project in space group Ia-3.", "The ground state's moments on plutonium are the spins alone, without the orbital moments that spin–orbit coupling brings. The real moments on plutonium, and their order, may be quite different, or they may vanish.", "An order of the f orbitals shifts atoms by up to 0.04 Å, which is averaged out in the structure that is given.", "The electrons with a U may settle in several states, and this is the lowest that a search found in this cell."]}, "run_times": {"this_property": ["r²SCAN+U single point with electric field gradients (10 atoms, 240 k-points, spin-polarised): 31 s on 16 vCPUs (AMD EPYC).", "r²SCAN+U single point (10 atoms, 240 k-points, spin-polarised): 33 s on 16 vCPUs (AMD EPYC).", "Together these used 17 vCPU-minutes."]}}